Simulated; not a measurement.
{"formula": "ZnInGaTe2Se2", "space_group": "P1", "property": "refractive index and optical absorption", "method": {"name": "r²SCAN+rVV10 by independent particles, moved to HSE06's gap, without excitons, local fields, phonons or spin–orbit coupling", "program": "dft", "known_error": "In our tests on 54 crystals with direct gaps over 1.2 eV, it missed the refractive index measured below the gap by 3% on average, while Abbe numbers were about a quarter too high, and absorption near the edge was often only half the measured."}, "notes": ["If p, d or f levels of Te form a band edge, spin–orbit coupling mixes them, which can shrink the spread between polarisations.", "The onsets share the error of HSE06's gap. In our tests on 150 semiconductors to which it gave 1 to 4 eV, HSE06 missed the measured gap by 0.3 eV on average, and was up to about 1 eV too narrow in ionic ones.", "The remaining notes are on the crystal's structure and ground state.", "The gap in r²SCAN+rVV10 is typically 20 to 30% too narrow, by our tests.", "With spin–orbit coupling a gap in r²SCAN+rVV10 is usually too narrow, so it needn't be nearer the real one than the gap without."], "caution": "Some of these results are doubtful; see the notes after them.", "values": {"refractive_index_at_long_wavelengths": 2.78, "electronic_permittivity": 7.72, "refractive_index_at_589_nm": 3.2, "refractive_index_at_589_nm_by_polarisation": {"at 48° from b": 3.12, "at 23° from a": 3.18, "at 25° from c": 3.3}, "birefringence_at_long_wavelengths": 0.065, "birefringence_at_589_nm": 0.186, "abbe_number": null, "onset_of_direct_absorption_at_1_per_μm_eV": 2.03, "onset_above_band_gap_eV": 0.1, "onset_of_direct_absorption_at_10_per_μm_eV": 2.74, "direct_absorption_at_589_nm_per_μm": 1.7, "efficiency_of_an_ideal_solar_cell_0.5_μm_thick_by_direct_absorption_percent": 21.1}, "structure": {"cell": {"a": 5.882, "b": 5.954, "c": 7.055, "alpha": 113.91, "beta": 114.61, "gamma": 89.97}, "sites": [["Zn", "1a", 0, 0, 0], ["In", "1a", 0.5017, 0.4669, 0.0059], ["Ga", "1a", 0.7282, 0.2311, 0.5031], ["Te", "1a", 0.1091, 0.6143, 0.7198], ["Te", "1a", 0.9141, 0.8721, 0.2844], ["Se", "1a", 0.364, 0.3589, 0.2714], ["Se", "1a", 0.6174, 0.0844, 0.7354]], "relaxed_in": "r²SCAN+rVV10", "starting_structure": "a calculated one from the Open Quantum Materials Database"}, "ground_state": {"method": "r²SCAN+rVV10", "program": "dft", "energy_above_hull_meV_per_atom": 28, "magnetic_order": "none"}, "notes_on_the_results": {"notes": ["Every transition is moved up by 0.41 eV, which makes the least direct gap 1.93 eV, as in HSE06. That is also its band gap.", "The transition across r²SCAN+rVV10's least direct gap, at Γ, is allowed: its Kane energy 2|p|²/m is 3.50 eV, as a mean over polarisations. Another strong transition lies only 0.10 eV higher, and isn't counted.", "Some polarisation reaches 1 per μm at 1.95 eV, and at 2.25 eV all of them do, a spread of 0.30 eV. The first polarisation lies at 26° from c and the last at 56° from b, 86° apart.", "Up to 9 eV, the mean ε₂, smoothed by 0.1 eV, has a peak of 12 at 5.4 eV.", "Light of 589 nm lies above the direct gap, so the index there is the real part of a complex one, which we haven't tested and which can change fast with the wavelength. The mean index rises by 0.3277 from 656 to 486 nm, for an Abbe number of 6.7, which doesn't count, since the crystal absorbs at or near those wavelengths.", "Sunlight (AM1.5G) offers 16.2 mA/cm² above the band gap of 1.93 eV, of which a film 500 nm thick on a mirror, with no reflection at its front, absorbs 14.1. With only the radiative loss of a perfect absorber with that gap, a film's efficiency would be 21.1%.", "Spin–orbit coupling, which is left out, narrows the least direct gap by 0.18 eV, and may move the onsets by as much. The absorption at 589 nm could then be much stronger."]}, "run_times": {"this_property": ["HSE06 single point with band energies (7 atoms, 4×4×4 k-mesh, bands at 3 k-points): 28 s on 16 vCPUs (AMD EPYC).", "r²SCAN+rVV10 single point with independent-particle optics (7 atoms, 100 k-points, 88 bands, k·p interpolation between the k-points): 62 s on 4 vCPUs (AMD EPYC).", "r²SCAN+rVV10 single point with independent-particle optics (7 atoms, 100 k-points, 1 k-point for the optics, 14 empty bands): 55 s on 4 vCPUs (AMD EPYC).", "Together these used 15 vCPU-minutes."]}}